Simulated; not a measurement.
{"material": "amorphous SiO₂/largely crystalline HfO₂ with an oxide layer of 75% B and 25% Sm", "family": "dipole layers between amorphous silica and largely crystalline hafnia", "design": {"dopant": "Sm", "codopant": "B", "share": 75}, "added_cations_1e14_per_cm2": {"B": 5.44, "Sm": 1.81}, "method": "Learned potentials made this structure. NEP89 quenched the two films, and PET-MAD relaxed them, and then, with every mass set to 25 u, melted the middle of the stack at 5000 K, held it at 3200 K for 4.5 ps, cooled it to 1400 K in 9 ps and then to 100 K, and relaxed it. r²SCAN in our DFT code at 500 eV (PAW, Γ point, dipole correction) then relaxed it for up to 12 steps, towards 0.12 eV/Å. Atoms tagged 0 stayed where the potentials put them, and those tagged 2 moved as one body. The undoped stacks' and crystalline oxides' values were calculated beforehand in our DFT code, with the same PAW files. A threshold shift is the vacuum step of a blank, which is the same stack with a layer of HfO₂, less this stack's. The learned potential is poor for open 4f shells, so it melted Y in place of Sm, and only the DFT relaxation tells the two apart. There Sm is trivalent, with its 4f electrons held in the core, so their levels are left out of the gap.", "check_against_measurements": "This method missed its check: for six elements, differences between mean shifts were 0.32 V off, where 0.25 was allowed and predicting no change gives 0.44. That supports a large change's direction, and not its size. The other quantities are unchecked. No measured shift was compared for B. No measured shift was compared for Sm.", "limits": "There is no silicon channel, gate metal or fixed charge, and the layer was put at the interface by hand. The potentials have no explicit long-range electrostatics. PET-MAD's energies favour large dipoles more than r²SCAN's do, so it probably exaggerates differences between layers. The slab's free faces can set its gap. The melt's height is fixed by an assumed volume for each oxide, which the added thickness mostly repeats.", "note": "This is one small glass. Its step scatters from glass to glass by 0.6 to 1.2 V, depending on the layer, so only the mean of many is a prediction. A state's shares are as our DFT code divides it among the atoms, and another division would give other shares.", "caution": "Some of these results are doubtful; see the notes after them.", "zero_of_the_shifts": "The blank only adds HfO₂ to HfO₂, which should shift nothing, yet its vacuum step lies 0.26 ± 0.05 V from that of the stack with no layer, for an unknown cause. So the zero of these shifts is unsure by about that much, and those from the blank were mostly more negative than the measured ones. This layer's mean shift is negative from the blank and positive from the stack with no layer, so the calculation doesn't show which way it moves a threshold.", "threshold_shift_of_all_cells_V": {"mean": -0.208, "standard_error": 0.078, "cells": 127, "mean_from_the_stack_with_no_layer": 0.052}, "r2SCAN": {"vacuum_step_hafnia_less_silica_eV": -1.547, "slab_gap_eV": 4.019, "highest_filled_state_shares": {"O": 0.94, "Si": 0.01, "Hf": 0.03, "B": 0.02, "Sm": 0.0}, "lowest_empty_state_shares": {"O": 0.38, "Si": 0.0, "Hf": 0.61, "B": 0.0, "Sm": 0.0}, "threshold_shift_V": 0.085, "largest_force_left_eV_per_angstrom": 0.1, "dopants": {"B": {"effective_coordination_number": 2.94, "oxygen_bond_angstrom": 1.373, "share_of_its_oxygens_on_Si": 0.25, "share_of_its_oxygens_on_Hf": 0.56}, "Sm": {"effective_coordination_number": 4.18, "oxygen_bond_angstrom": 2.246, "share_of_its_oxygens_on_Si": 0.7, "share_of_its_oxygens_on_Hf": 0.4}}, "Si_O_Si_bridges": 42, "oxygens_on_one_Si": 12, "O_O_bonds": 0}, "structure_from_the_learned_potentials": {"cell_angstrom": [10.5, 10.5, 29.0], "elements": "O Si O O O O O O O O O O O Si Si Si O O Si Si O O O O Si Si O Si Si O Si O Si O O O O Si O Si Si O O O Si O O O O O Si O O O O O O O Si O Si O Si O O Si Si Si Si O O O Hf O O Hf Hf O O O O O O O O O O O O Hf O O O Hf O Hf O O O O O O Hf O Hf O O Hf Hf Hf O O Hf O O O Hf Hf O O O O Hf O Hf Hf O Hf O Hf O Hf O O Hf Hf O O O Hf O O O Hf O O B O O B O O B O Sm O B B O B Sm O O O", "tags": "01100111000100001100110111110001100100111000001010010110000111100011001111121122222111212221111211212221112211212222112211212122112221122211121211111111111111111111", "positions_angstrom": [[9.02, 7.674, 6.212], [7.538, 9.935, 11.625], [3.472, 7.53, 10.61], [6.569, 7.898, 8.821], [5.704, 0.952, 7.863], [5.783, 1.703, 12.481], [8.911, 1.976, 15.599], [2.63, 1.905, 9.54], [7.184, 9.766, 6.274], [5.627, 4.313, 5.646], [6.888, 3.154, 7.53], [1.044, 2.947, 11.239], [9.786, 10.264, 6.171], [10.114, 6.482, 6.55], [3.222, 9.884, 6.492], [6.782, 3.162, 5.902], [1.628, 8.403, 17.902], [6.674, 6.468, 13.011], [4.653, 4.762, 6.911], [9.652, 3.538, 6.186], [5.66, 6.096, 10.534], [1.157, 7.293, 10.827], [3.261, 10.345, 8.044], [5.744, 2.65, 9.935], [5.543, 5.734, 12.118], [2.343, 6.443, 9.993], [2.016, 9.905, 10.383], [2.249, 8.485, 11.141], [9.175, 4.836, 8.808], [6.327, 1.685, 5.411], [5.993, 0.391, 6.339], [6.982, 10.345, 10.093], [6.572, 10.1, 16.005], [0.166, 2.249, 6.045], [3.303, 5.57, 6.487], [9.548, 3.561, 12.911], [5.41, 5.811, 7.877], [2.508, 6.942, 6.904], [6.169, 9.574, 12.52], [5.282, 2.885, 11.464], [7.633, 8.968, 9.467], [2.224, 7.022, 8.496], [3.272, 8.268, 6.411], [9.987, 6.098, 8.142], [8.67, 9.215, 6.702], [1.891, 0.118, 5.87], [8.231, 8.561, 10.967], [4.352, 3.371, 7.748], [3.884, 0.168, 13.398], [10.084, 5.055, 5.739], [0.534, 0.724, 6.574], [9.762, 4.529, 10.308], [1.067, 7.062, 6.192], [2.476, 8.857, 12.741], [6.023, 4.142, 12.133], [8.748, 9.251, 8.324], [8.274, 3.358, 5.33], [9.363, 3.619, 7.769], [5.638, 2.512, 8.336], [3.695, 3.07, 11.55], [5.48, 0.307, 13.279], [4.154, 5.982, 12.876], [0.006, 4.114, 11.715], [4.597, 10.316, 5.771], [0.81, 0.624, 8.203], [6.348, 6.304, 9.077], [2.451, 3.2, 10.523], [7.576, 5.991, 14.25], [2.168, 0.381, 9.093], [7.698, 5.417, 9.072], [8.342, 0.532, 12.434], [2.476, 4.807, 10.002], [0.049, 5.08, 14.441], [10.084, 8.289, 15.853], [0.189, 3.553, 20.074], [1.984, 0.752, 23.237], [2.03, 9.571, 19.401], [0.106, 5.947, 19.046], [3.733, 7.15, 23.669], [3.733, 9.957, 23.61], [7.232, 9.959, 23.617], [7.235, 1.901, 23.668], [3.733, 4.708, 23.615], [7.354, 0.672, 19.967], [7.289, 3.476, 20.071], [3.638, 3.681, 19.698], [8.973, 4.755, 21.661], [3.86, 8.959, 20.04], [8.982, 7.476, 21.853], [8.982, 0.754, 23.24], [5.482, 10.003, 21.656], [6.619, 0.346, 17.434], [1.027, 3.432, 15.578], [5.584, 10.063, 19.533], [9.103, 6.266, 13.87], [1.984, 6.002, 23.242], [8.835, 3.439, 17.973], [5.177, 9.217, 16.031], [8.972, 10.003, 21.655], [7.481, 4.36, 14.731], [7.231, 4.71, 23.623], [5.482, 4.754, 21.66], [5.484, 0.753, 23.241], [7.44, 5.715, 18.746], [5.667, 4.722, 19.359], [4.556, 6.126, 18.605], [3.733, 1.898, 23.667], [0.234, 3.339, 22.141], [8.844, 9.747, 19.46], [1.74, 4.664, 19.434], [1.981, 4.75, 21.659], [8.926, 8.54, 17.831], [3.735, 8.588, 22.138], [1.984, 2.224, 21.85], [5.483, 7.475, 21.856], [1.981, 9.999, 21.654], [0.504, 6.993, 17.103], [10.236, 2.021, 16.943], [0.231, 9.958, 23.607], [0.234, 7.15, 23.667], [3.945, 10.312, 17.789], [2.031, 1.01, 19.181], [0.234, 8.587, 22.137], [2.885, 9.532, 15.756], [7.233, 3.344, 22.144], [9.062, 4.746, 19.566], [7.235, 7.152, 23.67], [3.734, 3.339, 22.141], [9.243, 0.906, 18.303], [7.316, 2.005, 18.516], [0.235, 1.899, 23.666], [8.982, 6.004, 23.245], [5.486, 2.226, 21.855], [7.099, 8.729, 19.963], [7.663, 4.986, 16.749], [5.484, 6.003, 23.245], [8.983, 2.227, 21.853], [0.232, 4.708, 23.612], [0.167, 9.032, 20.066], [3.458, 1.985, 18.331], [5.198, 1.572, 19.198], [1.983, 7.473, 21.852], [1.49, 3.271, 17.857], [7.233, 8.593, 22.141], [4.016, 6.595, 16.325], [6.262, 0.612, 14.706], [3.667, 6.216, 17.548], [2.351, 5.818, 17.847], [7.943, 9.332, 15.736], [3.996, 9.689, 16.577], [1.367, 6.37, 15.256], [1.631, 0.085, 14.148], [1.804, 10.447, 15.513], [9.613, 5.445, 16.465], [8.0, 2.29, 13.692], [1.131, 0.623, 16.438], [2.016, 3.284, 16.506], [8.973, 8.728, 16.46], [6.149, 3.672, 17.689], [2.656, 10.082, 13.406], [3.252, 7.09, 14.451], [0.871, 5.18, 12.597], [7.122, 6.58, 15.708], [3.284, 2.816, 16.46]]}, "structure_after_r2SCAN": {"cell_angstrom": [10.5, 10.5, 29.0], "elements": "O Si O O O O O O O O O O O Si Si Si O O Si Si O O O O Si Si O Si Si O Si O Si O O O O Si O Si Si O O O Si O O O O O Si O O O O O O O Si O Si O Si O O Si Si Si Si O O O Hf O O Hf Hf O O O O O O O O O O O O Hf O O O Hf O Hf O O O O O O Hf O Hf O O Hf Hf Hf O O Hf O O O Hf Hf O O O O Hf O Hf Hf O Hf O Hf O Hf O O Hf Hf O O O Hf O O O Hf O O B O O B O O B O Sm O B B O B Sm O O O", "tags": "01100111000100001100110111110001100100111000001010010110000111100011001111121122222111212221111211212221112211212222112211212122112221122211121211111111111111111111", "positions_angstrom": [[9.02, 7.674, 6.212], [7.472, 9.857, 11.604], [3.366, 7.487, 10.675], [6.569, 7.898, 8.821], [5.704, 0.952, 7.863], [5.679, 1.632, 12.386], [8.638, 1.909, 15.57], [2.64, 1.892, 9.539], [7.184, 9.766, 6.274], [5.627, 4.313, 5.646], [6.888, 3.154, 7.53], [1.021, 2.907, 11.223], [9.786, 10.264, 6.171], [10.114, 6.482, 6.55], [3.222, 9.884, 6.492], [6.782, 3.162, 5.902], [1.485, 8.325, 17.68], [6.513, 6.504, 12.968], [4.653, 4.762, 6.911], [9.652, 3.538, 6.186], [5.603, 6.052, 10.488], [1.033, 7.276, 10.741], [3.261, 10.345, 8.044], [5.743, 2.64, 9.924], [5.477, 5.667, 12.057], [2.266, 6.42, 9.981], [1.974, 9.888, 10.355], [2.114, 8.459, 11.104], [9.175, 4.836, 8.808], [6.327, 1.685, 5.411], [5.993, 0.391, 6.339], [6.968, 10.32, 10.075], [6.377, 9.923, 15.837], [0.166, 2.249, 6.045], [3.303, 5.57, 6.487], [9.515, 3.538, 12.853], [5.41, 5.811, 7.877], [2.508, 6.942, 6.904], [6.062, 9.512, 12.435], [5.232, 2.871, 11.427], [7.633, 8.954, 9.452], [2.224, 7.022, 8.496], [3.272, 8.268, 6.411], [9.987, 6.098, 8.142], [8.67, 9.215, 6.702], [1.891, 0.118, 5.87], [8.183, 8.501, 10.949], [4.352, 3.371, 7.748], [3.733, 0.122, 13.194], [10.084, 5.055, 5.739], [0.534, 0.724, 6.574], [9.768, 4.518, 10.287], [1.067, 7.062, 6.192], [2.25, 8.839, 12.698], [6.035, 4.091, 12.097], [8.748, 9.251, 8.324], [8.274, 3.358, 5.33], [9.363, 3.619, 7.769], [5.638, 2.512, 8.336], [3.661, 3.108, 11.52], [5.328, 0.24, 13.16], [4.049, 5.8, 12.736], [0.001, 4.091, 11.683], [4.597, 10.316, 5.771], [0.81, 0.624, 8.203], [6.348, 6.304, 9.077], [2.415, 3.195, 10.498], [7.461, 6.016, 14.166], [2.168, 0.381, 9.093], [7.698, 5.417, 9.072], [8.295, 0.423, 12.415], [2.396, 4.79, 9.964], [-0.125, 5.009, 14.363], [9.934, 8.202, 15.634], [-0.007, 3.419, 19.854], [1.786, 0.591, 23.02], [1.84, 9.472, 19.204], [-0.08, 5.845, 18.913], [3.535, 6.99, 23.451], [3.534, 9.797, 23.392], [7.033, 9.799, 23.4], [7.036, 1.74, 23.45], [3.535, 4.548, 23.397], [7.153, 0.534, 19.776], [7.092, 3.325, 19.866], [3.445, 3.517, 19.497], [8.775, 4.594, 21.444], [3.662, 8.834, 19.816], [8.784, 7.316, 21.636], [8.784, 0.594, 23.022], [5.284, 9.842, 21.438], [6.456, 0.106, 17.295], [0.819, 3.312, 15.394], [5.397, 9.925, 19.318], [8.977, 6.237, 13.738], [1.785, 5.842, 23.024], [8.644, 3.342, 17.81], [4.96, 9.061, 15.81], [8.774, 9.843, 21.438], [7.332, 4.376, 14.592], [7.033, 4.55, 23.405], [5.284, 4.594, 21.443], [5.286, 0.592, 23.024], [7.23, 5.592, 18.594], [5.47, 4.578, 19.182], [4.331, 5.994, 18.512], [3.535, 1.738, 23.45], [0.036, 3.178, 21.924], [8.645, 9.608, 19.253], [1.557, 4.53, 19.245], [1.783, 4.59, 21.442], [8.778, 8.405, 17.61], [3.537, 8.428, 21.921], [1.786, 2.063, 21.632], [5.285, 7.315, 21.638], [1.782, 9.838, 21.437], [0.3, 6.932, 16.976], [10.044, 1.936, 16.837], [0.033, 9.798, 23.39], [0.036, 6.99, 23.45], [3.755, 10.217, 17.544], [1.873, 0.91, 18.999], [0.036, 8.427, 21.92], [2.678, 9.464, 15.521], [7.035, 3.183, 21.927], [8.881, 4.643, 19.382], [7.036, 6.992, 23.452], [3.536, 3.179, 21.924], [9.065, 0.787, 18.154], [7.121, 1.866, 18.318], [0.037, 1.739, 23.449], [8.784, 5.844, 23.027], [5.287, 2.066, 21.638], [6.904, 8.584, 19.738], [7.472, 4.887, 16.604], [5.286, 5.843, 23.028], [8.785, 2.067, 21.636], [0.034, 4.548, 23.395], [-0.025, 8.898, 19.847], [3.284, 1.86, 18.1], [5.027, 1.442, 18.96], [1.785, 7.312, 21.634], [1.325, 3.159, 17.654], [7.035, 8.432, 21.924], [3.879, 6.463, 16.221], [6.048, 0.515, 14.616], [3.472, 6.104, 17.43], [2.148, 5.73, 17.706], [7.757, 9.194, 15.516], [3.787, 9.581, 16.347], [1.193, 6.262, 15.192], [1.489, 0.186, 13.99], [1.608, 10.417, 15.334], [9.436, 5.343, 16.342], [7.844, 2.265, 13.564], [0.921, 0.526, 16.292], [1.828, 3.158, 16.294], [8.806, 8.606, 16.23], [5.956, 3.549, 17.495], [2.49, 10.084, 13.289], [3.086, 6.98, 14.293], [0.846, 5.165, 12.564], [7.015, 6.563, 15.638], [3.095, 2.697, 16.227]]}, "notes_on_the_results": {"known_limit": "Where our DFT code holds a lanthanide's 4f shell in the core, it uses pslibrary's PAW files with an added f projector. That projector was set by agreement with VASP, so a repeat in VASP isn't wholly independent. "}, "run_times": ["melt and quench of 2 cells with the learned potential PET-MAD, 64 runs (164 atoms): 2,184 to 7,458 s each on 4 vCPUs (AMD EPYC, Intel Xeon).", "r²SCAN relaxation in our DFT code, 128 runs (164 atoms): 127 to 865 s each on 16 vCPUs (AMD EPYC, Intel Xeon).", "HSE06 single point in our DFT code, 4 runs (164 atoms): 640 to 742 s each on 16 vCPUs (AMD EPYC, Intel Xeon)."]}